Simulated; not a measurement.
{"series": "A metal's adatom takes a ligand from the terrace and desorbs (the metal and its face: Al on Al(111); the element that it takes: Br; the atoms of that element that it already has: 2; its other ligands, which are O atoms: 0)", "what_changes": "the atoms of that element on the cell's terrace", "about": "These values are gathered from the members' own records, and the series may have further members that aren't given here. A pair of members is compared in the methods that have both. The methods disagree on it if two put it in opposite orders, each by more than any stated margin, and it's otherwise too close to tell if one is within that margin. Signs are counted likewise. A percentage is null where the mean size is within the margin. Agreement between methods doesn't show that they're right.", "quantities": [{"quantity": "the barrier to the ligand's uptake, from the lowest earlier minimum, in eV", "methods_and_checks": ["Plane-wave PAW DFT on slabs in the DFT code, with no zero-point terms. A learned potential proposed the structures, r²SCAN+rVV10 converged them, and any other method is a single point on those. This sort of step hasn't been checked against measurements. In a related check of 14 measured bonds of H, O, Cl and I atoms to metals, r²SCAN+rVV10 overbound by a mean 12% (28% in the four with a halogen), where RPBE erred by 5%. RPBE has no dispersion term, so can put a state that dispersion binds, as it does a large adsorbed molecule, far too high. The methods' agreement is therefore also counted without it. Each member's path starts from just one arrangement. So a difference of several tenths of an eV, or as much as a barrier itself, may only reflect the side from which the ligand comes, or a missed path."], "members": [{"member": "1", "note": "The barrier counts from before a move of 1.3 Å to the path's start, whose own saddle wasn't located. ", "r²SCAN+rVV10": 0.08, "rev-vdW-DF2": 0.05, "RPBE": 0.07}, {"member": "4", "r²SCAN+rVV10": 0.04, "rev-vdW-DF2": 0.01, "RPBE": 0.02}], "agreement": {"margin": 0.03, "all methods but RPBE": {"on_each_member's_sign": {"agree": 1, "disagree": 0, "too_close_to_tell": 1}, "on_each_pair's_order": {"agree": 1, "disagree": 0}}, "all methods": {"on_each_member's_sign": {"agree": 1, "disagree": 0, "too_close_to_tell": 1}, "on_each_pair's_order": {"agree": 1, "disagree": 0}}, "rev-vdW-DF2 against r²SCAN+rVV10": {"on_each_member's_sign": {"agree": 1, "disagree": 0, "too_close_to_tell": 1}, "on_each_pair's_order": {"agree": 1, "disagree": 0}, "mean_difference": -0.03, "mean_absolute_difference_as_percent_of_the_mean_size": 50.0, "mean_absolute_difference_in_changes_between_members_as_percent_of_their_mean_size": 0.0}, "RPBE against r²SCAN+rVV10": {"on_each_member's_sign": {"agree": 1, "disagree": 0, "too_close_to_tell": 1}, "on_each_pair's_order": {"agree": 1, "disagree": 0}, "mean_difference": -0.015, "mean_absolute_difference_as_percent_of_the_mean_size": 25.0, "mean_absolute_difference_in_changes_between_members_as_percent_of_their_mean_size": 25.0}}}, {"quantity": "the reaction energy of the ligand's uptake, to the lowest adsorbed product found, in eV", "methods_and_checks": ["Plane-wave PAW DFT on slabs in the DFT code, with no zero-point terms. A learned potential proposed the structures, r²SCAN+rVV10 converged them, and any other method is a single point on those. This sort of step hasn't been checked against measurements. In a related check of 14 measured bonds of H, O, Cl and I atoms to metals, r²SCAN+rVV10 overbound by a mean 12% (28% in the four with a halogen), where RPBE erred by 5%. RPBE has no dispersion term, so can put a state that dispersion binds, as it does a large adsorbed molecule, far too high. The methods' agreement is therefore also counted without it."], "members": [{"member": "1", "r²SCAN+rVV10": -0.25, "rev-vdW-DF2": -0.23, "RPBE": -0.19}, {"member": "4", "r²SCAN+rVV10": -0.34, "rev-vdW-DF2": -0.32, "RPBE": -0.3}], "agreement": {"margin": 0.03, "all methods but RPBE": {"on_each_member's_sign": {"agree": 2, "disagree": 0}, "on_each_pair's_order": {"agree": 1, "disagree": 0}}, "all methods": {"on_each_member's_sign": {"agree": 2, "disagree": 0}, "on_each_pair's_order": {"agree": 1, "disagree": 0}}, "rev-vdW-DF2 against r²SCAN+rVV10": {"on_each_member's_sign": {"agree": 2, "disagree": 0}, "on_each_pair's_order": {"agree": 1, "disagree": 0}, "mean_difference": 0.02, "mean_absolute_difference_as_percent_of_the_mean_size": 6.8, "mean_absolute_difference_in_changes_between_members_as_percent_of_their_mean_size": 0.0}, "RPBE against r²SCAN+rVV10": {"on_each_member's_sign": {"agree": 2, "disagree": 0}, "on_each_pair's_order": {"agree": 1, "disagree": 0}, "mean_difference": 0.05, "mean_absolute_difference_as_percent_of_the_mean_size": 16.9, "mean_absolute_difference_in_changes_between_members_as_percent_of_their_mean_size": 22.2}}}, {"quantity": "the desorption energy of the lowest adsorbed product found, in eV", "methods_and_checks": ["Plane-wave PAW DFT on slabs in the DFT code, with no zero-point terms. A learned potential proposed the structures, r²SCAN+rVV10 converged them, and any other method is a single point on those. This sort of step hasn't been checked against measurements. In a related check of 14 measured bonds of H, O, Cl and I atoms to metals, r²SCAN+rVV10 overbound by a mean 12% (28% in the four with a halogen), where RPBE erred by 5%. RPBE has no dispersion term, so can put a state that dispersion binds, as it does a large adsorbed molecule, far too high. The methods' agreement is therefore also counted without it."], "members": [{"member": "1", "r²SCAN+rVV10": 1.36, "rev-vdW-DF2": 1.44, "RPBE": 0.51}, {"member": "4", "r²SCAN+rVV10": 1.41, "rev-vdW-DF2": 1.48, "RPBE": 0.3}], "agreement": {"margin": 0.03, "all methods but RPBE": {"on_each_member's_sign": {"agree": 2, "disagree": 0}, "on_each_pair's_order": {"agree": 1, "disagree": 0}}, "all methods": {"on_each_member's_sign": {"agree": 2, "disagree": 0}, "on_each_pair's_order": {"agree": 0, "disagree": 1}}, "rev-vdW-DF2 against r²SCAN+rVV10": {"on_each_member's_sign": {"agree": 2, "disagree": 0}, "on_each_pair's_order": {"agree": 1, "disagree": 0}, "mean_difference": 0.075, "mean_absolute_difference_as_percent_of_the_mean_size": 5.4, "mean_absolute_difference_in_changes_between_members_as_percent_of_their_mean_size": 20.0}, "RPBE against r²SCAN+rVV10": {"on_each_member's_sign": {"agree": 2, "disagree": 0}, "on_each_pair's_order": {"agree": 0, "disagree": 1}, "mean_difference": -0.98, "mean_absolute_difference_as_percent_of_the_mean_size": 70.8, "mean_absolute_difference_in_changes_between_members_as_percent_of_their_mean_size": 520.0}}}, {"quantity": "the reaction energy, to the product in the gas, in eV", "methods_and_checks": ["Plane-wave PAW DFT on slabs in the DFT code, with no zero-point terms. A learned potential proposed the structures, r²SCAN+rVV10 converged them, and any other method is a single point on those. This sort of step hasn't been checked against measurements. In a related check of 14 measured bonds of H, O, Cl and I atoms to metals, r²SCAN+rVV10 overbound by a mean 12% (28% in the four with a halogen), where RPBE erred by 5%. RPBE has no dispersion term, so can put a state that dispersion binds, as it does a large adsorbed molecule, far too high. The methods' agreement is therefore also counted without it."], "members": [{"member": "1", "r²SCAN+rVV10": 1.11, "rev-vdW-DF2": 1.21, "RPBE": 0.32}, {"member": "4", "r²SCAN+rVV10": 1.07, "rev-vdW-DF2": 1.16, "RPBE": 0.0}], "agreement": {"margin": 0.03, "all methods but RPBE": {"on_each_member's_sign": {"agree": 2, "disagree": 0}, "on_each_pair's_order": {"agree": 1, "disagree": 0}}, "all methods": {"on_each_member's_sign": {"agree": 1, "disagree": 0, "too_close_to_tell": 1}, "on_each_pair's_order": {"agree": 1, "disagree": 0}}, "rev-vdW-DF2 against r²SCAN+rVV10": {"on_each_member's_sign": {"agree": 2, "disagree": 0}, "on_each_pair's_order": {"agree": 1, "disagree": 0}, "mean_difference": 0.095, "mean_absolute_difference_as_percent_of_the_mean_size": 8.7, "mean_absolute_difference_in_changes_between_members_as_percent_of_their_mean_size": 25.0}, "RPBE against r²SCAN+rVV10": {"on_each_member's_sign": {"agree": 1, "disagree": 0, "too_close_to_tell": 1}, "on_each_pair's_order": {"agree": 1, "disagree": 0}, "mean_difference": -0.93, "mean_absolute_difference_as_percent_of_the_mean_size": 85.3, "mean_absolute_difference_in_changes_between_members_as_percent_of_their_mean_size": 700.0}}}]}